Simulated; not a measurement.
{"formula": "Mg4Ir7As6", "space_group": "Im-3m", "property": "surface energy and work function", "of": {"face": "(1 0 0)", "termination": "half a plane of Mg4Ir2, with As at 0.52 Å beneath it as cut"}, "method": {"name": "r²SCAN on a slab", "program": "dft", "known_error": "In our r²SCAN tests, work functions were 0.2 eV too low on average and up to 0.7 (37 faces of 16 crystals), and five elements' mean surface energies within 21% of measurement; compounds' are untested."}, "notes": ["The surface stress is rough: in our test on one face of a metal, it went from 0.8 to 1.9 N/m with the mesh and the thickness.", "The cut leaves half of one plane on each side, and a face that ends in a whole plane can have very different values.", "The cut breaks 18.2 Mg–As (2.92 Å), 18.2 Mg–Ir (2.87 Å), 9.1 Ir–As (2.53 to 2.55 Å) and 6.1 Ir–Ir (2.87 Å) bonds per nm², for the two new faces together.", "The slab is bare and stoichiometric. A learned potential (PET-OMat) chose its cut and starting positions, from which r²SCAN relaxed it. A reconstruction may have been missed, and no other thickness was tried.", "The values leave out spin–orbit coupling."], "values": {"surface_energy_J_per_m2": 1.41, "work_function_eV": 3.93, "tensile_surface_stress_averaged_over_directions_N_per_m": 2.2, "outer_atoms_move_out_from_slab_middle_A": {"Mg": -0.12, "Ir": -0.16}}, "structure": {"cell": {"a": 8.116}, "sites": [["Mg", "8c", 0.25, 0.25, 0.25], ["Ir", "2a", 0, 0, 0], ["Ir", "12d", 0.25, 0, 0.5], ["As", "12e", 0.3145, 0, 0]], "relaxed_in": "r²SCAN", "starting_structure": "a measured one from the Crystallography Open Database", "slab": {"atoms": 51, "thickness_A": 12.2, "surface_cell": {"a": 8.12, "b": 8.12, "gamma": 90.0}}}, "ground_state": {"method": "r²SCAN", "program": "dft", "energy_above_hull_meV_per_atom": 6, "magnetic_order": "none"}, "notes_on_the_results": {"notes": ["Another cut of this face gives 1.34 J/m², as the mean of its two sides."]}, "run_times": {"this_property": ["The learned potential PET-OMat, first guess at the structure, which DFT may not use (17 atoms): 9 s on 4 vCPUs (Intel Xeon).", "The learned potential PET-OMat, screening and relaxations of candidate slabs, 3 runs (at most 112 atoms): from 69 s (1 face) to 3.9 min (7 faces) on 16 vCPUs (AMD EPYC), summing to 6.3 min.", "r²SCAN relaxation in a fixed cell, 4 runs (cell with vacuum): from 55 s (51 atoms, 25 k-points, 6 steps) to 1.8 min (85 atoms, 16 k-points, 5 steps) on 16 vCPUs (AMD EPYC), summing to 5.0 min.", "r²SCAN single point, 6 runs: from 42 s (17 atoms, 784 k-points) to 88 s (51 atoms, 49 k-points, cell with vacuum) on 16 vCPUs, summing to 6.4 min.", "r²SCAN single point (17 atoms, 700 k-points): 2.3 min on 4 vCPUs (AMD EPYC).", "Together these used 4.9 vCPU-hours.", "These runs were for 4 cuts of its faces together."]}}